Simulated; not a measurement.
{"formula": "SrMgAsF", "space_group": "P4/nmm", "property": "electric field gradients and quadrupole couplings", "method": {"name": "r²SCAN", "program": "dft", "known_error": "In our tests on 74 crystals, 83 quadrupole couplings of various elements lay typically 10% from the measured ones, and within 25% four times in five, though small ones can be far off."}, "notes": ["The gradients are for atoms at rest. Vzz is the tensor's principal value of largest size. A coupling is the size of eQVzz/h, for the isotope's tabulated quadrupole moment Q (Stone, IAEA, INDC(NDS)-0833, 2021).", "The remaining notes are on the crystal's structure and ground state.", "The gap in r²SCAN is typically 20 to 30% too narrow, by our tests."], "structure": {"origin_choice": 2, "cell": {"a": 4.261, "c": 9.153}, "sites": [["Sr", "2c", 0.25, 0.25, 0.3567], ["Mg", "2a", 0.75, 0.25, 0], ["As", "2c", 0.25, 0.25, 0.8263], ["F", "2b", 0.75, 0.25, 0.5]], "relaxed_in": "r²SCAN", "starting_structure": "a calculated one, made by putting other elements into a structure from the Materials Project or the Crystallography Open Database and relaxing it with the learned potential PET-OMat"}, "values": {"sites": {"Sr": {"Vzz_1e21_V_per_m2": 3.46, "asymmetry": 0.0, "isotope": "87Sr", "quadrupole_coupling_size_MHz": 25.5, "highest_NQR_line_MHz": 4.25}, "Mg": {"Vzz_1e21_V_per_m2": 0.191, "asymmetry": 0.0, "isotope": "25Mg", "quadrupole_coupling_size_MHz": 0.919, "highest_NQR_line_MHz": 0.276}, "As": {"Vzz_1e21_V_per_m2": 0.47, "asymmetry": 0.0, "Vzz_axis": "along c", "isotope": "75As", "quadrupole_coupling_size_MHz": 3.53, "highest_NQR_line_MHz": 1.77}, "F": {"Vzz_1e21_V_per_m2": -0.39, "asymmetry": 0.0}}}, "ground_state": {"method": "r²SCAN", "program": "dft", "energy_above_hull_meV_per_atom": 19, "magnetic_order": "none"}, "notes_on_the_results": {"notes": ["By Löwdin's projections, As's p orbital along the axis of Vzz holds 1.56 electrons, and the two across it 1.56 each on average. These counts move charge from anions to cations, so they compare only between sites with like neighbours, and to about 0.03 electron. In our tests an imbalance of under 0.2 electron followed the gradient poorly."]}, "run_times": {"this_property": ["r²SCAN single point with electric field gradients (8 atoms, 216 k-points): 6 s on 4 vCPUs (AMD EPYC).", "r²SCAN single point (8 atoms, 216 k-points): 9 s on 4 vCPUs (AMD EPYC).", "Together these used 60 vCPU-seconds."]}}